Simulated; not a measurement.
{"formula": "HfTiN2", "space_group": "R-3m", "property": "plasma frequency and Fermi velocity", "method": {"name": "r²SCAN", "program": "The DFT code and BoltzTraP2 26.3.1", "known_error": "In our tests on 28 metals, its plasma frequencies missed the measured ones by 13% in the median and were mostly too high, most of all in the magnets Fe and FeSn, at 1.7 and 2.6 times the measured."}, "notes": ["BoltzTraP2 interpolated the bands from 1248 irreducible k-points. The sums over the Fermi surface are at 300 K, without spin–orbit coupling. The plasma frequency is Drude's, unscreened. All electrons are taken to have one mean free path λ, which isn't calculated. Correlations that make electrons heavier are left out."], "values": {"plasma_frequency_eV": 6.98, "rms_fermi_velocity_1e5_m_per_s": 7.12, "resistivity_times_mean_free_path_1e-16_ohm_m2": 7.51, "lowest_plasma_frequency_eV": 6.27, "highest_plasma_frequency_eV": 7.31, "resistivity_times_mean_free_path_along_best_axis_1e-16_ohm_m2": 7.03, "resistivity_times_mean_free_path_along_worst_axis_1e-16_ohm_m2": 8.72}, "structure": {"cell": {"a": 3.119, "c": 15.106}, "sites": [["Hf", "3a", 0, 0, 0], ["Ti", "3b", 0, 0, 0.5], ["N", "6c", 0, 0, 0.2474]], "relaxed_in": "r²SCAN", "starting_structure": "a calculated one from the Materials Project"}, "ground_state": {"method": "r²SCAN", "program": "dft", "energy_above_hull_meV_per_atom": 41, "magnetic_order": "none"}, "notes_on_the_results": {"notes": ["The plasma frequency is 7.31 eV in the ab plane and 6.27 along c, with a root mean square of 6.98.", "The resistivity times λ is 7.03 × 10⁻¹⁶ Ω m² in the ab plane and 8.72 along c, with a harmonic mean of 7.51."]}, "run_times": {"this_property": ["r²SCAN single point with band energies, 5 runs (4 atoms, 1,323 k-points): from 6 s (bands at 169 k-points) to 20 s (bands at 1,248 k-points) on 4 vCPUs (AMD EPYC), summing to 54 s.", "BoltzTraP2, band interpolation and Boltzmann transport, 3 runs (4 atoms, 3 bands): from 10 s (169 irreducible k-points) to 13 s (1,248 irreducible k-points) on 4 vCPUs (Intel Xeon), summing to 35 s.", "Together these used 5.9 vCPU-minutes."]}}